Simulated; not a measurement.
{"formula": "Pb3V2O8", "space_group": "C2", "property": "lattice thermal conductivity", "of": {"temperature_K": 600}, "method": {"name": "the phonons' Boltzmann equation with three-phonon, four-phonon and isotope scattering, and wave-like tunnelling between branches, on forces from r²SCAN", "program": "The DFT code, phono3py 4.13 and FourPhonon 1.3, with our own scripts for the force constants", "known_error": "In our tests near 300 K, some in PBEsol, crystals that were too anharmonic for this method or had imaginary modes came out at 0.3 to 4 times the measured value."}, "notes": ["The crystal is taken as perfectly ordered, and any mixing of its elements on one kind of site, as in a solid solution, would usually lower the conductivity, and greatly if their masses differ widely.", "An element's sites are numbered in the order in which the structure lists them.", "Wavevectors q are in the reciprocal axes of the conventional cell.", "The vibrations are calculated without spin–orbit coupling, which can shift them with such heavy atoms.", "The remaining notes are on the crystal's structure and ground state.", "In our tests on thirteen oxides of pentavalent V, the gap in r²SCAN was from 13% narrower than the measured one to 30% wider, and more often wider.", "With spin–orbit coupling a gap in r²SCAN is usually too narrow, so it needn't be nearer the real one than the gap without."], "caution": "Some of these results are doubtful; see the notes after them.", "values": {"conductivity_W_per_m_K": null}, "structure": {"cell": {"a": 9.405, "b": 6.298, "c": 7.483, "beta": 116.19}, "sites": [["Pb", "2a", 0, 0, 0], ["Pb", "4c", 0.2244, 0.946, 0.6187], ["V", "4c", 0.0937, 0.5054, 0.7982], ["O", "4c", 0.026, 0.2868, 0.2933], ["O", "4c", 0.0381, 0.7097, 0.2335], ["O", "4c", 0.2045, 0.5603, 0.6733], ["O", "4c", 0.2249, 0.4579, 0.0392]], "relaxed_in": "r²SCAN", "starting_structure": "a calculated one from the Materials Project"}, "ground_state": {"method": "r²SCAN", "program": "dft", "energy_above_hull_meV_per_atom": 0, "magnetic_order": "none"}, "notes_on_the_results": {"notes": ["The conductivity isn't settled, since at 600 K the calculated widths of its phonons are on average 30.9% of their frequencies, counting none as over 100%, and we trust this perturbation theory only up to 8%. Without four-phonon scattering, whose calculated rates are unsure once they are so high, the mean width would be 15.9%. The fitted force constants give no imaginary phonon.", "The solution itself came to 0.68 W/(m K), as a mean over directions. That and the figures below may be far off, and count as no values. In our tests, crystals that were too anharmonic mostly came out at 0.4 to 0.9 times their measured conductivities, but CuI at 4 times. The force constants were fitted to the forces in 142 randomly displaced supercells, with Born charges found by perturbation theory with r²SCAN.", "By direction, the solution came to 0.74 W/(m K) along a, 0.60 along b and 0.71 along c.", "The heat capacity is 2.51 MJ/(m³ K). In displacements as large as classical thermal motion's, the cubic forces are 21% of the harmonic ones. The strongest bonds set that figure, which says little of a loosely held atom. Over all the modes, most of which carry little heat, the phonons' widths are on average 30.9% of their frequencies, and would be 15.9% without four-phonon scattering. Four-phonon collisions make 40% of the scattering of those that carry the heat.", "Half of the heat is carried by phonons below 54 cm⁻¹, and nine tenths below 776, in a spectrum that reaches 898 and whose widest gap runs from 426 to 740. Half is carried by free paths of over 0.26 nm, in modes that hold 3.2% of the heat capacity. Half is carried by phonons that are faster than 1.3 km/s, and half by those that live longer than 0.26 ps. These medians follow whichever modes still carry the heat, so more scattering can raise them.", "By frequency, in steps of 100 cm⁻¹ from zero, the shares of the heat are 57, 9, 5, 14, 2, 0, 0, 6 and 7%. By branch, counted from the lowest at each wavevector, the first 6 carry 17, 18, 13, 1, 2 and 2%, and the other 33 together 47%.", "These are the 8 modes with the largest shares of the heat on this mesh of 630 wavevectors, each with its number of equivalent wavevectors, its frequency, speed and lifetime, and their joint share: branch 3 at q = (0, 1/9, 0), ×2, 19 cm⁻¹, 3.2 km/s, 3.0 ps, 3.0%; branch 1 at q = (0, 0, 1/7), ×2, 12 cm⁻¹, 2.0 km/s, 5.5 ps, 2.8%; branch 1 at q = (0, 1/9, 0), ×2, 8 cm⁻¹, 1.5 km/s, 9.6 ps, 2.2%; branch 3 at q = (0, 0, 1/7), ×2, 24 cm⁻¹, 3.1 km/s, 1.6 ps, 1.9%; branch 1 at q = (1/5, 0, −1/7), ×2, 15 cm⁻¹, 1.8 km/s, 3.9 ps, 1.7%; branch 2 at q = (0, 1/9, 0), ×2, 11 cm⁻¹, 1.8 km/s, 5.5 ps, 1.7%; branch 2 at q = (1/5, 0, −1/7), ×2, 20 cm⁻¹, 2.4 km/s, 2.1 ps, 1.6%; branch 1 at q = (1/5, 1/9, 0), ×4, 14 cm⁻¹, 2.0 km/s, 1.9 ps, 1.6%. The modes nearest Γ also stand for the longer waves that the mesh misses, so their shares, and those of the lowest frequencies, depend on the mesh. The four-phonon rates are sampled at random, so the lifetime and share of a mode that is scattered mostly that way can be far off.", "It would be 13% higher without four-phonon scattering, the same with one isotope of each element, and the same by relaxation times, which treat every collision as resisting the flow. Tunnelling between modes gives 85% of it, or 0.58 W/(m K), which is left out of the shares of the heat above. In grains of 100 nm, whose walls scatter every phonon, it is 0.68 W/(m K), or 100% as much. That includes 0.59 W/(m K) of tunnelling, which was calculated again with the walls' scattering added to the modes' widths. Of the heat in those grains, tunnelling aside, half is carried below 59 cm⁻¹ and nine tenths below 778, and the lowest three branches carry 46%. With tunnelling, the conductivity within such a grain is 0.74 W/(m K) along a, 0.60 along b and 0.71 along c. Tunnelling isn't calculated again for the mean values without four-phonon scattering and with one isotope of each element, but is held at 0.58 W/(m K).", "By the fitted force constants, the lowest optical mode at Γ is 41 cm⁻¹, moving the atoms mostly along a, with 86% of its kinetic energy on Pb (69% on Pb1 and 17% on Pb2) and 10% on O; and the lowest mode of the waves that double the cell, at q = (1/2, 1/2, 0), is 23 cm⁻¹, with 84% of its kinetic energy on Pb (53% on Pb1 and 31% on Pb2) and 11% on O. Under 40 cm⁻¹ the fit can be off by tens of cm⁻¹, and can hide a weak instability. A mode can be low because its atoms are heavy, so these shares needn't show which atom is held most loosely.", "At 600 K its phonons are strongly damped. Heat then also shifts their frequencies, which is left out, and can change the value by a third or more.", "A separate calculation of its harmonic spectrum, by frozen waves, found no imaginary mode at its own wavevectors."]}, "run_times": {"this_property": ["Drawing of randomly displaced supercells: 2 s on 4 vCPUs (AMD EPYC).", "r²SCAN single point, 84 runs: from 7 s (65 atoms, 4 k-points) to 26 s (65 atoms, 6 k-points) on 16 vCPUs, summing to 17 min.", "r²SCAN single point, 62 runs: from 11 s (39 atoms, 4 k-points) to 30 s (52 atoms, 6 k-points) on 4 vCPUs (AMD EPYC), summing to 22 min.", "r²SCAN DFPT permittivity and Born charges with their ground state (13 atoms, 48 k-points, further k-points of its own for the field's response): 16 s on 16 vCPUs (AMD EPYC).", "phono3py and FourPhonon, phonon Boltzmann transport with three-phonon scattering and randomly sampled four-phonon processes, after a fit of force constants to given forces (13 atoms, 630 three-phonon q-points): 8.5 min on 16 vCPUs (AMD EPYC).", "Together these used 8.2 vCPU-hours."]}}